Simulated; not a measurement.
{"formula": "NiRuGe2", "space_group": "Pmc2_1", "property": "Bader charges", "method": {"name": "r²SCAN, with Bader's analysis of the density", "program": "our DFT code", "known_error": "In our tests on over 100 crystals, our DFT code's and VASP's mean charges of an element differed by 0.01 e in the median, and by about 0.3 e at most, in perchlorates, where our DFT code's match a calculation with all the electrons."}, "notes": ["A Bader charge is not an oxidation state: in a salt it's usually smaller, and in an alloy it also counts how the atoms share the space.", "Our own script averages the atoms' charges, and gives any maximum of the density on a bond between two like atoms of a non-metal or metalloid to those atoms.", "Electrons between the atoms, as in an electride, count as an atom's unless the density has a maximum there."], "structure": {"cell": {"a": 3.161, "b": 6.19, "c": 5.722}, "sites": [["Ni", "2a", 0, 0.0537, 0], ["Ru", "2b", 0.5, 0.4412, 0.006], ["Ge", "2a", 0, 0.3059, 0.3101], ["Ge", "2b", 0.5, 0.1758, 0.6923]], "relaxed_in": "r²SCAN", "starting_structure": "a calculated one from the Open Quantum Materials Database"}, "values": {"mean_charges_e": {"Ni": -0.13, "Ru": -0.29, "Ge": 0.21}, "mean_basin_volumes_Å3": {"Ni": 12.0, "Ru": 16.0, "Ge": 14.0}}, "ground_state": {"method": "r²SCAN", "program": "our DFT code", "energy_above_hull_meV_per_atom": 31, "magnetic_order": "none"}, "run_times": {"this_property": ["Our DFT code, r²SCAN single point with Bader charges (8 atoms, 792 k-points): 52 s on 4 vCPUs (AMD EPYC)."]}}